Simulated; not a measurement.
{"property": "capture of carriers at a defect's level", "host": "zinc-blende GaP", "formula": "GaP", "space_group": "F-43m", "defect": "Ru on a site of Ga", "symbol": "Ru_Ga", "level": "(0/-1)", "series": ["Capture at the levels of Ru_Ga in zinc-blende GaP", "Capture at the (0/-1) level of Ru_Ga in zinc-blende GaP, alone and with a neighbouring defect", "Capture at the (0/-1) level of defects on a site of Ga in zinc-blende GaP", "Capture at the (0/-1) level of Ru on a cation's site, in several hosts"], "method": "Every value is calculated by DFT, and not measured, in our plane-wave PAW DFT code. Each is under its method's name: the screened hybrid HSE06; DD-r²SCAN, which is r²SCAN with a share of 1/ε∞ = 0.107 of unscreened exact exchange; the middle-range hybrid HISS; or plain r²SCAN, whose gap is too narrow. The cell has 216 sites, on r²SCAN's lattice, with one mean-value k-point and smooth cutoffs centred on 360 eV (HSE06 and HISS) and 450 eV (DD-r²SCAN and r²SCAN). Each charge's start came from a search of many sites, shapes and spins in r²SCAN and HSE06. HSE06 relaxed those starts. To find two states that a downhill path joins, one charge's structure is then given the other charge and relaxed. Each method relaxed both states at those spins, and followed each along the line through the minima, with closed shells kept unpolarised. Lower electronic states were searched for at both minima's structures, and not at the other points. The points take a looser SCF tolerance than the default, which moved a test's energy by under 0.2 meV. Where the carrier leaves its orbital on the defect, the difference of the two curves is extended as a straight line. Levels have Kumagai and Oba's correction (Phys. Rev. B 89, 195205), and count from that method's own band edges. The ions beyond the cell are added, as a second vibration that a point charge displaces, to the relaxation energies, Huang–Rhys factors, light, barriers and cross-sections. Cross-sections follow Alkauskas, Yan and Van de Walle (Phys. Rev. B 90, 075202), on each method's anharmonic curves. All take HSE06's electron–phonon coupling with the bands within 26 meV of the edge, uncorrected for the cell's charge, and a point charge's Sommerfeld factor at HSE06's harmonic mean mass. That analysis is by our own code. There is no spin–orbit coupling, dispersion term, vibrational entropy or narrowing of the gap by vibrations.", "lab_check": {"result": "This kind missed most of the marks that were set before it was compared with measurements. Only its levels passed. The figures are HSE06's, mostly for Si, Ge and GaN, and no gate oxide or silicon nitride was checked.", "levels": "Passed in HSE06 and DD-r²SCAN, and missed in the other two. 55 of 57 were found, and missed by 0.13 eV on average (10% of the gap), and by up to 0.67. DD-r²SCAN's missed by 0.13, HISS's by 0.18 and r²SCAN's by 0.28. Differences within a host missed by 0.14 eV, which is 90% of their mean size, though those over 0.2 eV had the right sign in 93% of pairs. The only three in oxides (Ga₂O₃ and ZnO) were all about 0.4 eV too shallow (34 to 71% of their depth). HSE06's gaps of GaN and AlN are 8% too narrow, and the other hybrids' 5 to 16% too wide. Oxides' gaps may be further off.", "relaxation_energies": "Missed. 20 were too large by 0.17 eV on average (53% of the measured mean), as an offset and not a factor, and the other hybrids' were larger still. In GaN about 0.07 eV of that comes from how the measured ones are defined. Changes within a host were good to 28%, and those over 0.1 eV had the right sign in 96% of pairs. Ten phonon energies were 37% too low, largely as they leave out the ions beyond the cell.", "light": "Missed. All 16 energies were too low, by 0.45 eV on average (17%; DD-r²SCAN's missed by 12% and HISS's by 11%) and by up to 1.3 in ZnO, though changes over 0.2 eV within a host all had the right sign. Ten widths in GaN were within 11% on average, but their order was unreliable.", "cross_sections": "Missed badly. 30 of 44 got a value. The 16 that release under three times their relaxation energy were off by a median factor of 10, and by up to 10⁵. The other 14 were off by a median factor of about 6,000, and by up to 10¹⁰ or more, nearly all too low, as were all 7 at attractive centres.", "barriers": "Missed. The cross-sections' own had a value for only 11, which missed by 0.02 eV on average, or as much as their size. Of the 16 classical barriers on the curves, 8 were under 0.1 eV, and the rest were 0.12 to 2.3 eV. So a high barrier or a small cross-section here doesn't show that the real capture is slow."}, "known_error": "A random sample, of 69 levels of 25 defects, was repeated in HSE06 in a cell about twice as large, at one k-point. In gaps over 2 eV the levels moved by 0.3% of the gap on average, the relaxation energies by 1.5% of their mean and the barriers by 5% of theirs. In narrower gaps those were 1.3%, 7% and 27%, the last mostly in a few cases. Cross-sections typically moved under twofold, but at worst by over 10⁵ (in Ge). By the later, fuller set of those repeats, about one in nine distances between the minima, and one in seven Huang–Rhys factors, moved by 10% or more. Searching 26 crossings in all coordinates changed their barriers by about 20% of their mean, and lowered 5 by over 0.1 eV. In a small cell, VASP's HSE06 repeated 172 sums of the two relaxation energies to 0.3% of their mean in the wider gaps, and to 0.5% in the narrower. In one more it ended in another electronic state, and was 55% higher. A barrier that rests on an extended curve is rough. Searching 47 defects again, with three times the random moves, found a state that was over 0.1 eV lower at 5 of their 154 stable charges (3%), all in oxides.", "definitions": "Q is the mass-weighted distance along the straight line from the higher charge's minimum (x = 0) to the lower's (x = 1). A charge's relaxation energy is its energy at the other's structure above its own minimum. Its phonon energy is from the cell's curvature along Q about that minimum, and its Huang–Rhys factor counts the phonons in its relaxation. A barrier on the curves is the least classical energy at which the two states meet, with the carrier at its band's edge. Tunnelling or a crossing off the line can make a real activation energy far lower, and a repulsive centre's field adds to it. Marcus's is (released − λ)²/4λ, for the mean relaxation energy λ, where the two are within twofold. A capture is inverted if it releases more than the final charge's relaxation energy. Light's energies are vertical ones, between the level and that band's edge. They're given where they lie in the gap and both charges keep the carrier on the defect, and don't show that it glows. A width is at half height, for a Gaussian. It takes one vibration along the line for all those in the cell, and so is narrower than they would give wherever soft and stiff ones both take part. A cross-section is for direct capture by many phonons alone, into one final structure, and is the coefficient over √(3kT/m), with the density-of-states mass. It leaves out capture through excited or hydrogen-like states, other vibrations, Auger capture and light, so a real one can be far larger. The carrier is taken to be in its band, though many oxides trap holes by themselves. A host's atom between the sites, with an empty site beside it, has sometimes just swung aside by about 1 Å, with its bonds whole. A small v is a vacancy.", "notes_with_values_in_HSE06_unless_they_name_another_method": ["Some of these results are doubtful; see the notes after them."], "band_gap_eV": {"HSE06": 2.26, "DD-r²SCAN": 2.35, "HISS": 2.54, "r²SCAN": 1.85}, "level_above_valence_band_eV": {"HSE06": 1.38, "DD-r²SCAN": 1.41, "HISS": 1.47, "r²SCAN": 1.18}, "distance_between_the_minima_u½Å": {"HSE06": 2.15, "DD-r²SCAN": 2.03, "HISS": 2.12, "r²SCAN": 1.95}, "longest_move_of_an_atom_Å": {"HSE06": 0.11, "DD-r²SCAN": 0.11, "HISS": 0.12, "r²SCAN": 0.1}, "part_of_each_relaxation_energy_from_ions_beyond_the_cell_eV": 0.02, "states": [{"charge": 0, "net_spin_μB": 1, "structure_in_HSE06": "One Ru lies on a 4-fold site of Ga, with 4 P at 2.27 to 2.32 Å.", "relaxation_energy_eV": {"HSE06": 0.2, "DD-r²SCAN": 0.19, "HISS": 0.22, "r²SCAN": 0.17}, "phonon_energy_meV": {"HSE06": 17, "DD-r²SCAN": 18, "HISS": 19, "r²SCAN": 18}, "Huang_Rhys_factor": {"HSE06": 10.0, "DD-r²SCAN": 9.5, "HISS": 11.0, "r²SCAN": 8.6}}, {"charge": -1, "net_spin_μB": 2, "structure_in_HSE06": "One Ru lies on a 4-fold site of Ga, with 4 P at 2.27 to 2.32 Å.", "relaxation_energy_eV": {"HSE06": 0.19, "DD-r²SCAN": 0.18, "HISS": 0.22, "r²SCAN": 0.16}, "phonon_energy_meV": {"HSE06": 18, "DD-r²SCAN": 18, "HISS": 19, "r²SCAN": 18}, "Huang_Rhys_factor": {"HSE06": 10.0, "DD-r²SCAN": 9.2, "HISS": 11.0, "r²SCAN": 8.3}}], "electron_capture": {"reaction": "Ru_Ga(0) + e⁻ → Ru_Ga(-1)", "centre": "neutral", "energy_released_eV": {"HSE06": 0.88, "DD-r²SCAN": 0.94, "HISS": 1.07, "r²SCAN": 0.66}, "barrier_rests_on_an_extended_curve_in": "HSE06, DD-r²SCAN, HISS and r²SCAN", "barrier_on_the_curves_eV": {"HSE06": 0.63, "DD-r²SCAN": 0.79, "HISS": 0.84, "r²SCAN": 0.39}, "Marcus's_barrier_eV": {"HSE06": 0.61, "DD-r²SCAN": 0.78, "HISS": 0.83, "r²SCAN": 0.37}, "emitted_light_eV": {"HSE06": 0.69, "DD-r²SCAN": 0.76, "HISS": 0.85, "r²SCAN": 0.5}, "its_width_at_0_K_eV": {"HSE06": 0.15, "DD-r²SCAN": 0.15, "HISS": 0.16, "r²SCAN": 0.14}, "absorbed_light_that_frees_the_carrier_eV": {"HSE06": 1.08, "DD-r²SCAN": 1.13, "HISS": 1.29, "r²SCAN": 0.83}, "doubts_on_the_cross_section": "In HSE06 the capture releases over three times its relaxation energy, where one vibration gives far too little, and other routes usually take over.", "direct_multiphonon_cross_section_at_300_K_cm²": {"HSE06": 6.3e-23, "DD-r²SCAN": 2.3e-24, "HISS": "under 1e-24", "r²SCAN": 3.5e-20}, "in_HSE06": {"coupling_eV_per_u½Å": 0.0039, "coupling_taken_at": "Ru_Ga(-1)", "Sommerfeld_factor_at_300_K": 1.0, "coefficient_at_300_K_cm³_per_s": 1.2e-15, "cross_section_cm²": {"150 K": "under 1e-24", "450 K": 2.8e-21}, "its_activation_energy_near_300_K_eV": 0.24}}, "hole_capture": {"reaction": "Ru_Ga(-1) + h⁺ → Ru_Ga(0)", "centre": "attractive", "energy_released_eV": {"HSE06": 1.38, "DD-r²SCAN": 1.41, "HISS": 1.47, "r²SCAN": 1.18}, "barrier_rests_on_an_extended_curve_in": "HSE06, DD-r²SCAN, HISS and r²SCAN", "barrier_on_the_curves_eV": {"HSE06": 1.91, "DD-r²SCAN": 2.19, "HISS": 1.89, "r²SCAN": 1.68}, "Marcus's_barrier_eV": {"HSE06": 1.81, "DD-r²SCAN": 2.03, "HISS": 1.79, "r²SCAN": 1.57}, "emitted_light_eV": {"HSE06": 1.18, "DD-r²SCAN": 1.22, "HISS": 1.25, "r²SCAN": 1.02}, "its_width_at_0_K_eV": {"HSE06": 0.15, "DD-r²SCAN": 0.15, "HISS": 0.17, "r²SCAN": 0.14}, "absorbed_light_that_frees_the_carrier_eV": {"HSE06": 1.57, "DD-r²SCAN": 1.59, "HISS": 1.69, "r²SCAN": 1.35}, "doubts_on_the_cross_section": "In HSE06 the capture releases over three times its relaxation energy, where one vibration gives far too little, and other routes usually take over. The coupling is that of one of several orbitals of nearly the same energy, so the carrier's own may differ. An attractive centre often captures much faster through its hydrogen-like states.", "direct_multiphonon_cross_section_at_300_K_cm²": {"HSE06": "under 1e-24", "DD-r²SCAN": "under 1e-24", "HISS": "under 1e-24", "r²SCAN": "under 1e-24"}, "in_HSE06": {"coupling_eV_per_u½Å": 0.011, "coupling_taken_at": "Ru_Ga(0)", "Sommerfeld_factor_at_300_K": 6.8}}, "agreement_between_methods": {"the_level_lies": {"in the gap's upper half": "HSE06, DD-r²SCAN, HISS and r²SCAN"}, "the_lower_barrier_on_the_curves_is": {"the electron's": "HSE06, DD-r²SCAN, HISS and r²SCAN"}, "the_electron's_capture_is": {"inverted": "HSE06, DD-r²SCAN, HISS and r²SCAN"}, "the_hole's_capture_is": {"inverted": "HSE06, DD-r²SCAN, HISS and r²SCAN"}, "range_of_λ_among_the_hybrids_as_percent_of_its_mean": 17}, "atoms_in_HSE06": {"orbital_that_takes_the_carrier": "By Löwdin's projections at x = 0.5 and one k-point, which can make like atoms differ, it has 39% on Ru1 (mostly d), 15% on P2 (mostly p) and 14% on P3 (mostly p), and 4% on the half of the atoms that is furthest from the defect.", "bonds_and_near_distances_that_change_most_Å_from_0_to_-1": ["Ga1–P3 2.395 → 2.334", "Ga2–P2 2.395 → 2.334", "P3–Ru1 2.269 → 2.303", "P2–Ru1 2.269 → 2.303", "Ga3–P2 2.365 → 2.336", "Ga4–P3 2.363 → 2.336"], "columns": "atom | place at x = 0, in Å from the defect's middle | move to x = 1, in Å | moments at x = 0 and 1, in μB | Bader charges likewise", "nearest_atoms": ["Ru1 | 0.00 0.00 0.00 | 0.09 0.00 0.01 | 0.51 1.07 | 0.16 0.14", "P1 | -1.20 -1.36 1.36 | 0.00 0.04 -0.04 | 0.03 0.04 | -0.70 -0.69", "P2 | 1.36 1.20 1.36 | -0.01 0.08 0.08 | 0.03 0.11 | -0.70 -0.81", "P3 | 1.36 -1.36 -1.19 | -0.01 -0.08 -0.08 | 0.03 0.11 | -0.70 -0.81", "P4 | -1.34 1.34 -1.33 | 0.01 -0.05 0.05 | 0.12 0.12 | -0.85 -0.83", "Ga1 | 0.04 -2.74 -2.64 | 0.02 -0.04 -0.04 | 0.00 0.03 | 0.95 0.95", "Ga2 | 0.04 2.64 2.74 | 0.02 0.04 0.04 | 0.00 0.03 | 0.95 0.95", "Ga3 | 2.77 -0.06 2.78 | -0.01 0.04 0.00 | 0.03 0.03 | 0.95 0.95", "Ga4 | 2.78 -2.78 0.07 | -0.01 0.00 -0.04 | 0.03 0.03 | 0.95 0.95"]}, "curves_in_HSE06": {"columns": "x | Q in u½Å | the cell's energy in eV above its own minimum, of Ru_Ga(0) | of Ru_Ga(-1). Brackets mark a point that the curve leaves out, as one charge's electrons are changing their state there or before it, and a dash one that wasn't obtained.", "points": ["-4.00 | -8.61 | 2.576 | –", "-2.91 | -6.26 | 1.392 | –", "-1.89 | -4.07 | 0.597 | –", "-0.90 | -1.95 | 0.138 | (0.384)", "0.00 | 0.00 | 0.000 | 0.168", "0.25 | 0.54 | 0.010 | 0.096", "0.50 | 1.08 | 0.042 | 0.043", "0.75 | 1.61 | 0.096 | 0.011", "1.00 | 2.15 | 0.172 | 0.000", "1.90 | 4.09 | (0.394) | 0.146", "2.81 | 6.05 | – | 0.609", "3.73 | 8.02 | – | 1.405", "4.69 | 10.08 | – | 2.601"]}, "repeats": {"HSE06_in_64_sites_at_one_k_point": {"level_above_valence_band_eV": 1.45, "distance_u½Å": 1.77, "relaxation_energies_eV": [0.18, 0.18], "sum_of_that_cell's_own_two_relaxation_energies_at_those_structures_eV": {"HSE06 in our DFT code": 0.292, "HSE06 in VASP 6.6.1, at 600 eV": 0.292, "the RPA on HSE06's orbitals, in our DFT code, for which one k-point is rough, above all in a narrow gap": 0.283}}, "HSE06_in_512_sites_at_one_k_point": {"level_above_valence_band_eV": 1.36, "distance_u½Å": 2.35, "relaxation_energies_eV": [0.2, 0.2]}}, "host_crystal": {"primitive_cell_Å": ["2.7260 -2.7260 0.0000", "-2.7260 0.0000 -2.7260", "2.7260 2.7260 0.0000"], "supercell_matrix": [[-3, -6, -3], [-3, 0, 3], [-3, 0, -3]], "nearest_image_Å": 16.4, "means_over_directions_in_r²SCAN": {"optical_permittivity": 9.38, "static_permittivity": 11.4, "mean_longitudinal_optical_phonon_meV": 49}, "masses_of_one_band_and_valley_in_HSE06": {"electron": {"density_of_states": 0.38, "harmonic_mean": 0.3}, "hole": {"density_of_states": 0.66, "harmonic_mean": 0.23}}}, "notes_on_the_results": {"notes_with_values_in_HSE06_unless_they_name_another_method": ["In the search for starts Ru_Ga(-1) had another spin within 0.1 eV, so its spin is undecided.", "In this host bonds that should be equal can come out slightly unequal. "]}, "run_times": ["HSE06 relaxation and search for lower electronic states in our DFT code, 3 runs (216 atoms): 40 to 81 s each on one H200.", "HSE06 in our DFT code: both charges' relaxations, the points of both curves, and the searches for lower electronic states, 3 runs (64 to 512 atoms): 83 to 2,636 s each on one H200.", "HSE06 relaxation of the perfect supercell, and band edges in the primitive cell, in our DFT code, 3 runs (64 to 512 atoms): 9 to 27 s each on one H200.", "HSE06 electron–phonon couplings with the band edges in our DFT code (216 atoms): 400 s on one H200.", "DD-r²SCAN in our DFT code: both charges' relaxations, the points of both curves, and the searches for lower electronic states (216 atoms): 628 s on one H200.", "DD-r²SCAN relaxation of the perfect supercell, and band edges in the primitive cell, in our DFT code (216 atoms): 14 s on one H200.", "HISS in our DFT code: both charges' relaxations, the points of both curves, and the searches for lower electronic states (216 atoms): 558 s on one H200.", "HISS relaxation of the perfect supercell, and band edges in the primitive cell, in our DFT code (216 atoms): 25 s on one H200.", "r²SCAN in our DFT code: both charges' relaxations, the points of both curves, and the searches for lower electronic states (216 atoms): 2,868 s on 32 vCPUs (Intel Xeon).", "r²SCAN relaxation of the perfect supercell, and band edges in the primitive cell, in our DFT code (216 atoms): 47 s on 32 vCPUs (Intel Xeon).", "two points in the RPA on HSE06's orbitals in our DFT code, in the small cell, 2 runs (64 atoms): 250 to 260 s each on one H200."]}